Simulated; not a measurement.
{"formula": "C12H14Cl2I4N2Pb", "space_group": "P2_1/c", "property": "orbital make-up of the electronic states", "method": {"name": "r²SCAN+rVV10, with Löwdin's projections of the states", "program": "our DFT code", "known_error": "In our tests on 61 crystals, our DFT code and VASP agreed within 0.05 eV on a centre and 1 point on a share nine times in ten, but another choice of orbitals often changes a share by 10 to 60% of itself, and typically moves a centre by 0.1 eV, or by 0.3 for an early metal's d and 0.7 for a metal's p."}, "notes": ["Our DFT code projects the states on free atoms' orbitals, made orthogonal by Löwdin's method, and our own script averages over energy, so counts and shares are approximate.", "A shell's centre is the mean energy of the middle 80% of its filled states, over all its element's atoms, and its marks are the means around their 10% and 90% points. Its count includes its share of the bonds, so a formally empty shell has one too.", "Energies are from the valence-band top, and states are counted down to −12 eV, or −17 for Pb 6s. A shell may have gaps between its marks, so its centre is a mean and needn't be a level. Weight in a distant band can pull a mark far out, and the centre too.", "The shares of the highest filled and the lowest empty state are means over any states that are degenerate with them. Those within 0.3 eV can differ, since a flatter band nearby can outweigh that state.", "The rest of the states lies in shells that aren't named, such as most elements' outer s, or in no orbital, as between the atoms.", "These states are calculated without spin–orbit coupling, which would split I 5p and Pb 6p.", "The remaining notes are on the crystal's structure and ground state.", "Without spin–orbit coupling, the gap in r²SCAN+rVV10 of a halide of Tl or Pb is typically about 10% too narrow.", "With spin–orbit coupling a gap in r²SCAN+rVV10 is usually too narrow, so it needn't be nearer the real one than the gap without."], "caution": "Some of these results are doubtful; see the notes after them.", "structure": {"cell": {"a": 15.25, "b": 8.019, "c": 9.043, "beta": 99.7}, "sites": [["N", "4e", 0.1854, -0.0057, 0.4649], ["H", "4e", 0.1355, 0.0622, 0.5013], ["H", "4e", 0.1729, 0.6309, 0.9834], ["H", "4e", 0.1816, 0.0087, 0.3504], ["H", "4e", 0.2404, 0.5438, 0.2577], ["H", "4e", 0.3213, 0.1267, 0.3507], ["H", "4e", 0.3918, 0.0089, 0.8968], ["H", "4e", 0.4732, 0.1824, 0.4913], ["Pb", "2a", 0, 0, 0], ["C", "4e", 0.2735, 0.0378, 0.5469], ["C", "4e", 0.2913, 0.0059, 0.6996], ["C", "4e", 0.3369, 0.1027, 0.4702], ["C", "4e", 0.3761, 0.0358, 0.7779], ["C", "4e", 0.4218, 0.1335, 0.5484], ["C", "4e", 0.4406, 0.0973, 0.7006], ["I", "4e", 0.0401, 0.1692, 0.6961], ["I", "4e", 0.208, 0.5731, 0.5798], ["Cl", "4e", 0.4512, 0.6236, 0.7052]], "relaxed_in": "r²SCAN+rVV10", "starting_structure": "a measured one from the Crystallography Open Database"}, "values": {"filled_shells": {"N 2p": {"electrons_per_atom": 3.8, "centre_eV": -9.07, "lower_mark_eV": -10.5, "upper_mark_eV": -6.2}, "H 1s": {"electrons_per_atom": 0.6, "centre_eV": -7.26, "lower_mark_eV": -10.5, "upper_mark_eV": -4.0}, "Pb 6s": {"electrons_per_atom": 2.0, "centre_eV": -6.87, "lower_mark_eV": -9.1, "upper_mark_eV": -1.3}, "Pb 6p": {"electrons_per_atom": 1.6, "centre_eV": -3.22, "lower_mark_eV": -11.0, "upper_mark_eV": -1.7}, "C 2p": {"electrons_per_atom": 2.8, "centre_eV": -5.43, "lower_mark_eV": -10.2, "upper_mark_eV": -1.6}, "I 5p": {"electrons_per_atom": 5.5, "centre_eV": -1.31, "lower_mark_eV": -2.5, "upper_mark_eV": -0.6}, "Cl 3p": {"electrons_per_atom": 5.1, "centre_eV": -3.67, "lower_mark_eV": -7.0, "upper_mark_eV": -1.8}}, "shares_within_0.3_eV_of_the_valence_band_top_percent": {"I 5p": 78, "Pb 6s": 17, "Pb 6p": 1, "C 2p": 1, "H 1s": 1, "the rest": 1}, "shares_within_0.3_eV_of_the_conduction_band_bottom_percent": {"Pb 6p": 75, "I 5p": 10, "H 1s": 1, "C 2p": 1, "the rest": 12}, "shares_of_the_highest_filled_state_percent": {"I 5p": 77, "Pb 6s": 21, "the rest": 1}, "shares_of_the_lowest_empty_state_percent": {"Pb 6p": 78, "I 5p": 9, "H 1s": 1, "the rest": 11}}, "ground_state": {"method": "r²SCAN+rVV10", "program": "our DFT code", "energy_above_hull_meV_per_atom": 164, "magnetic_order": "none"}, "notes_on_the_results": {"notes": ["What a shell has below the lowest energy that is counted, as in the 2s bands of N, O and F, is left out, so its count can be short. That limit may run through a band here, so the marks and centres of N 2p, H 1s, Pb 6p and C 2p may depend on it.", "The remaining notes are on the crystal's structure and ground state.", "The ground state's band edges weren't searched for again with spin–orbit coupling, so its gap with that may be too wide."]}, "run_times": {"this_property": ["Our DFT code, r²SCAN+rVV10 single point with density of states (70 atoms, 3×3×3 k-mesh, 196-point k-mesh for the density of states): 3.5 min on 16 vCPUs (AMD EPYC)."]}}